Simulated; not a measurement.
{"formula": "Bi4O4Se3", "space_group": "Amm2", "property": "point defect", "of": {"defect": "O vacancy", "site": ["O", "2a", 0, 0, 0.5824]}, "method": {"name": "DD-RSH-CAM supercell at one k-point, with the atoms held where r²SCAN left them after a search in PBEsol, and corrected for its size", "program": "VASP 6.6.1, with our DFT code for the band gap and the permittivities, and pydefect 0.10.1 for the correction", "known_error": "Seven anion vacancies' levels were 0.2 eV from measured ones on average."}, "notes": ["Only the nearest neighbours are listed, so longer bonds may be left out.", "In our tests on nine oxides of Zn, Cd or main-group metals, DD-RSH-CAM's gap was always wider than the measured one, by 0.7 eV on average. So this gap may be too wide, and levels may lie nearer one edge or both than is given.", "The remaining notes are on the crystal's structure and ground state.", "The ground state's two gaps alone don't show whether spin–orbit coupling has inverted the bands.", "Without spin–orbit coupling, the gap in r²SCAN of a compound of Pb, Bi or Po can be far wider than the real one, as it is in PbTe and Bi₂Te₃.", "With spin–orbit coupling a gap in r²SCAN is usually too narrow, unless the bands are inverted, so it needn't be nearer the real one than the gap without."], "caution": "Some of these results are doubtful; see the notes after them.", "structure": {"cell": {"a": 8.379, "b": 3.923, "c": 13.282}, "sites": [["Bi", "2a", 0, 0, 0], ["Bi", "2b", 0.5, 0, 0.0165], ["Bi", "4c", 0.2324, 0, 0.6879], ["O", "2a", 0, 0, 0.5824], ["O", "2b", 0.5, 0, 0.612], ["O", "4c", 0.2402, 0, 0.0848], ["Se", "2a", 0, 0, 0.2969], ["Se", "4c", 0.3542, 0, 0.3516]], "relaxed_in": "r²SCAN", "starting_structure": "a calculated one, made by putting other elements into a structure from the Materials Project or the Crystallography Open Database and relaxing it with the learned potential PET-OMat"}, "values": {"host_band_gap_eV": 1.23, "stable_charges": null, "transition_levels": [{"charges": "+2/0", "above_valence_band_eV": null, "below_conduction_band_eV": null}, {"charges": "0/-2", "above_valence_band_eV": null, "below_conduction_band_eV": null}]}, "ground_state": {"method": "r²SCAN", "program": "our DFT code", "energy_above_hull_meV_per_atom": 49, "magnetic_order": "none"}, "notes_on_the_results": {"notes": ["By its imaginary polar vibration the perfect crystal would distort at 0 K, and these numbers are for the undistorted form.", "Charges from +2 to −2 were calculated, in a supercell of 55 atoms whose images lie 10.9 Å apart. There, at one mean-value k-point, away from Γ, VASP relaxed 18 defect structures with PBEsol, and then, with r²SCAN, the best at each charge that the defect held. A relaxation stops, often at its first step in the second functional, once it is predicted to gain under 4 meV more in the first or 8 meV in the second, and that gain is counted. One that runs out of steps may have up to 50 meV left. The size correction (after Kumagai and Oba) uses a static permittivity taken as 41 to over 200 by axis. In our DFT code's perturbation theory with r²SCAN a polar vibration is imaginary, at 24i cm⁻¹, so the crystal has no static permittivity of its own, and that vibration is taken as real and very soft. Of three sites it is on the one that is lowest at a charge of 0, by 0.07 and 0.12 eV in PBEsol. Its other charges were started only there, and on another site its levels may differ.", "VASP then ran DD-RSH-CAM on three of the defect's structures and on the perfect cell, with the atoms held. Those are the states that were stable in r²SCAN or might become so, and the hybrid hasn't tested any other charge. The valence-band top is the perfect cell's highest level, moved by r²SCAN's step from its k-point to the true top, and the gap of 1.2 eV is DD-RSH-CAM's by our DFT code. These values leave out spin–orbit coupling, which narrows the ground state's gap by 0.53 eV. DD-RSH-CAM's share of exact exchange falls from 100% at short range to 9% at long range, which is the inverse of the crystal's electronic permittivity, and is half way between at 0.4 Å.", "As the Fermi level rises through the gap, the defect's charge seems to go from +2 to 0, then −2. (+2/0) isn't settled: at a charge of +1, its electron might trap itself in so polar a crystal, and no distortion that would trap it was calculated. Whatever that state's energy, the charges +2 and 0 cross 0.57 eV above the valence-band top and 0.66 eV below the conduction-band bottom. The charge of 0 may not be stable at all, since the state at a charge of +1 may lie lower. (0/−2) isn't settled: at a charge of −1, its hole might trap itself in so polar a crystal, and no distortion that would trap it was calculated. Whatever that state's energy, the charges 0 and −2 cross 0.76 eV above the valence-band top and 0.47 eV below the conduction-band bottom. The charge of 0 may not be stable at all, since the state at a charge of −1 may lie lower.", "Counting from the valence-band top, the study from r²SCAN's energies, in HSE06's gap of 1.2 eV, has (+2/0) unsettled at 0.49 eV; (0/−2) unsettled at 0.78 eV.", "At a charge of 0, its 4 nearest Bi (at first 2.25 to 2.40 Å away) move about 0.05 Å inwards. At a charge of −2, one Se atom nearby moves 1.0 Å towards the site, and then has 4 Bi at 2.85 to 3.03 Å, 2 Se at 3.03 to 3.07 Å and 3 O at 3.14 to 3.38 Å. At a charge of +2, its 4 nearest Bi (at first 2.25 to 2.40 Å away) move about 0.2 Å outwards."]}, "run_times": {"this_property": ["Our DFT code, r²SCAN DFPT permittivity and Born charges with their ground state (11 atoms, 120 k-points, further k-points of its own for the field's response): 44 s on 16 vCPUs (AMD EPYC).", "Our DFT code, RPA@r²SCAN dielectric matrix at one q-point with its ground state (11 atoms, 3 k-points, 911 empty bands, 150 eV screening cutoff): 23 s on 16 vCPUs (AMD EPYC).", "Our DFT code, DD-RSH-CAM single point (11 atoms, 80 k-points): 71 s on 16 vCPUs (Intel Xeon 6975P-C).", "Our DFT code, DD-RSH-CAM's screened stand-in single point with band energies (11 atoms, 80 k-points, bands at 5 k-points): 3.2 min on 16 vCPUs (Intel Xeon).", "Our DFT code, r²SCAN single point, 2 runs (11 atoms): 12 s (48 k-points) and 26 s (240 k-points) on 4 vCPUs (AMD EPYC).", "Our DFT code, HSE06 single point with band energies (11 atoms, 80 k-points, bands at 5 k-points): 2.4 min on 16 vCPUs (AMD EPYC).", "Our DFT code, r²SCAN single point with band energies (11 atoms, 96 k-points, bands at 4 k-points): 18 s on 4 vCPUs (AMD EPYC).", "Our DFT code, r²SCAN DFPT Γ-point phonons, permittivity and Born charges with their ground state (11 atoms, 120 k-points, further k-points of its own for the field's response): 79 s on 16 vCPUs (AMD EPYC).", "Our DFT code, r²SCAN DFPT Γ-point phonons with their ground state (11 atoms, 432 k-points): 2.1 min on 16 vCPUs (AMD EPYC).", "pydefect, finite-size charge corrections, 18 runs: 2 to 4 s each on 4 vCPUs, summing to 41 s.", "Its runs, timed or not, include those on the perfect crystal, and the semilocal search for the defect's structures."]}}